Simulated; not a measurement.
{"formula": "BiS2", "space_group": "P2_1", "property": "second-order optical susceptibility", "method": {"name": "r²SCAN perturbation theory to third order, for the electrons at low frequency with the ions held, on the structure from r²SCAN+rVV10", "program": "The DFT code, with our own scripts for the figures over directions", "known_error": "In our tests on CdTe, ZnGeP₂, GaAs and ZnO, whose gaps in r²SCAN are under 1.5 eV, the largest entries were 1.2, 1.2, 1.35 and 3.2 times those measured with infrared light (ZnO's by Zu et al., arXiv:2304.14532), and a smaller entry was far rougher."}, "notes": ["The response has local fields but no excitons, and keeps r²SCAN's own gap, which is about 1.3 eV on its k-mesh, though a mesh can miss the band edges.", "d is half of χ⁽²⁾, in Voigt's notation with x along a, y along b and z normal to both. Symmetry, and Kleinman's at low frequency, gives the entries that aren't listed, and all change sign in the inverted crystal.", "A powder's d is Kurtz and Perry's root mean square over orientations, which ignores phase matching. The largest d is a size, without its sign.", "If spin–orbit coupling, which this response leaves out, makes the real gap narrower than r²SCAN's is without it, the electrons' response is probably larger, and if it closes or inverts the gap these values don't hold.", "Where a cation has a lone pair, as Pb, Bi and Sn can, r²SCAN can greatly overstate the polar distortion, as it did in PbTiO₃ and Sn₂P₂S₆.", "The tests that give the known error had no compound of Bi.", "The remaining notes are on the crystal's structure and ground state.", "Without spin–orbit coupling, the gap in r²SCAN+rVV10 of a compound of Pb, Bi or Po can be far wider than the real one, as it is in PbTe and Bi₂Te₃.", "With spin–orbit coupling a gap in r²SCAN+rVV10 is usually too narrow, so it needn't be nearer the real one than the gap without."], "caution": "The crystal's structure or ground state is in some doubt; see the notes after the results.", "structure": {"cell": {"a": 4.028, "b": 10.156, "c": 7.313, "beta": 106.03}, "sites": [["Bi", "2a", 0.0583, 0, 0.1192], ["Bi", "2a", 0.2796, 0.7647, 0.5584], ["S", "2a", 0.0838, 0.2538, 0.1693], ["S", "2a", 0.2958, 0.509, 0.591], ["S", "2a", 0.37, 0.2277, 0.7403], ["S", "2a", 0.4186, 0.0368, 0.8396]], "relaxed_in": "r²SCAN+rVV10", "starting_structure": "a guess, made by putting other elements into another crystal's structure, and relaxing or resizing it with learned potentials"}, "values": {"powder_d_pm_per_V": 53.1, "largest_d_with_pump_and_harmonic_polarised_alike_pm_per_V": 94.5, "light_polarised_for_that_d": "along b", "d_pm_per_V": {"d22": 94.5, "d23": 33.3, "d16": 15.6, "d14": 0.01}, "refractive_indices_for_light_polarised": {"along b": 3.386, "along z": 3.402, "along a": 3.625}, "miller_ratio_pm_per_V": 0.039}, "ground_state": {"method": "r²SCAN+rVV10", "program": "dft", "energy_above_hull_meV_per_atom": 22, "magnetic_order": "none"}, "notes_on_the_results": {"notes": ["Miller's ratio is the powder's d over the cube of the mean linear susceptibility. The run bounds its own numerical error at 0.08 pm/V in an entry of d.", "The remaining notes are on the crystal's structure and ground state.", "The crystal's structure is within 0.1 Å of space group Cmc2_1.", "Another structure of this formula, one from the Materials Project in space group C2/m, lies 11 meV per atom below the crystal."]}, "run_times": {"this_property": ["r²SCAN DFPT Raman tensors and χ⁽²⁾ with their ground state (12 atoms, 72 k-points, 720-point k-mesh for the density and further k-points of its own for the field's response): 17 min on 16 vCPUs (Intel Xeon)."]}}